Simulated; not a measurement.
{"fragment": "SiH2OC(CF3)(CHC(CF3)(O))", "formula": "SiC5H3O2F6", "face": "Ir(211)", "about": "Part of a network of reactions for the thermal atomic layer deposition of Ir on itself. The slab was cut from the crystal at rev-vdW-DF2's lattice (a = 3.859 Å), and is 8.5 Å thick, with its lowest 50% of atoms held. It has (111) terraces three atoms wide, between (100) steps. In rev-vdW-DF2's tests of this slab with Cl, CO and an adatom, a finer k-mesh than the energies' moved an energy of adsorption by up to 0.008 eV (0.4%), a wider cell (where the site was the same) by 0.009 eV (0.5%), and more held layers by 0.02 eV (1.2%), where the percentages are of those energies' mean size.", "method": "Plane-wave PAW DFT. rev-vdW-DF2 made the structures and vibrations, from starts that learned potentials proposed, and r²SCAN+rVV10, optB88-vdW and RPBE are single points on those structures. optB88-vdW is close kin to rev-vdW-DF2, so their agreement shows little, and RPBE has no dispersion, so it binds large fragments too weakly. A star marks what is adsorbed. Each fragment is alone in its cell on a clean face, where a film that grows is crowded and rough. Energies are electronic, with no zero-point energy unless they say so. The slab is Ir120, with its lowest 60 atoms held, in a cell of 1.82 nm² by 25 Å, with a dipole correction. Its k-mesh is 2×2 shifted for structures and 2×2 shifted for energies, which are extrapolated from a Gaussian smearing of 0.2 eV. Each energy had a search for lower electronic states. rev-vdW-DF2's also tested for a magnet, and the other methods have spin only where it found one. Free molecules and solids were relaxed in rev-vdW-DF2 too, in cells and meshes of their own, and each method has one cutoff for them and the slab. Atoms count as bonded within 1.22 times the sum of their covalent radii plus 0.1 Å, and hollows of different stacking aren't told apart. Wavenumbers are with the slab held still, so by the reduced mass the stretch of a bond to one of its atoms is too low, by up to about half where that atom is much the lighter.", "search": "The learned potential PET-MAD relaxed 112 starts, which were made by docking it at random sites. It then tried 96 changes to the lowest. Another learned potential relaxed 144 more starts. DFT relaxed 6 of the proposed structures.", "known_errors": ["Against 9 binding energies of H, O and small molecules on Ru, Rh and Ir, derived from measurements, the mean absolute error was 0.33 eV (29% of the mean size) in rev-vdW-DF2, 0.49 (43%) in r²SCAN+rVV10, 0.33 (29%) in optB88-vdW and 0.29 (25%) in RPBE. In rev-vdW-DF2, all of them were too strong. RPBE's error is mostly that of NH₃ and two alkanes, which it binds too weakly or not at all. In rev-vdW-DF2, 7 differences between them of over 0.2 eV (0.61 on average) were 25% off, and 100% had the right sign. So rev-vdW-DF2 missed our pass mark (0.2 eV and 25%, with differences under 50% off and 85% right in sign). Trends between faces are barely tested. No measured case had a halogen, a precursor or a large ligand, or was on Mo or a compound.", "A random 75 early fragments were searched again, about three times as hard and from another seed. In rev-vdW-DF2 that found a state over 0.1 eV lower (3% of a mean formation energy) in 6 of them, by at most 0.8 eV. The larger ones among them had had about 50 to 65 starts on PET-MAD, where later ones have 112."], "first_starts_that_became_something_else_on_PET-MAD": {"SiHOC(CF3)(CHC(CF3)(O))* + H*": 59, "SiOC(CF3)(CHC(CF3)(O))* + 2 H*": 13, "cyclo[C(CF3)CHC(CF3)OSiHO]* + H*": 7, "hfac* + SiH* + H*": 6, "others": 12}, "formation_energy_eV": {"reaction": "2 H2O(g) + 5 CH4(g) + SiH4(g) + 6 HF(g) → SiH2OC(CF3)(CHC(CF3)(O))* + 15.5 H2(g)", "rev-vdW-DF2": 5.85, "r²SCAN+rVV10": 5.91, "optB88-vdW": 5.58, "RPBE": 9.66, "range": "4.08 eV, 60% of their mean size (0.33 eV without RPBE)", "signs": "agree"}, "in_rev-vdW-DF2": {"bonded": "O to 1 Ir; C to 1 Ir (×3); Si to 1 Ir", "bonds_to_the_slab_Å": {"O1–Ir(s)": [2.05], "C2–Ir(s)": [2.15], "C3–Ir(s)": [2.16], "C5–Ir(s)": [2.19], "Si7–Ir(s)": [2.38]}, "own_bonds_Å": {"O1–C2": 1.33, "C2–C3": 1.48, "C3–C5": 1.45, "C5–O6": 1.36, "O6–Si7": 1.7, "Si7–H8": 1.5, "Si7–H9": 1.49, "C5–C10": 1.53, "C10–F11": 1.35, "C10–F12": 1.35, "C10–F13": 1.37, "C2–C14": 1.53, "C14–F15": 1.34, "C14–F16": 1.36, "C14–F17": 1.36}, "bader_charge_e": -0.13, "bader_charges_e": {"O1": -0.94, "C2": 0.6, "C3": -0.09, "C5": 0.56, "O6": -1.32, "Si7": 2.52, "C10": 1.74, "F11": -0.63, "F12": -0.61, "F13": -0.63, "C14": 1.76, "F15": -0.64, "F16": -0.61, "F17": -0.64}, "work_function_eV": {"clean": 5.53, "with_it": 5.76}, "d_band_centre_of_the_bonded_atoms_when_clean_eV": -2.03, "largest_move_of_a_slab_atom_Å": 0.13, "wavenumbers_cm-1": "31 46 58 59 63 78 86 104 123 188 192 217 232 285 305 309 329 383 419 422 457 474 480 513 532 548 605 621 668 678 695 720 775 787 828 896 917 999 1040 1059 1069 1100 1111 1186 1228 1264 1294 1388 2052 2137 3062", "poses_and_their_eV_above_it_on_the_structures_mesh": [["O to 1 Ir; C to 1 Ir (×3); Si to 1 Ir", 0.0], ["O to 1 Ir; C to 1 Ir (×2); Si to 1 Ir", 0.13], ["O to 1 Ir; C to 1 Ir (×2); C to 2 Ir; Si to 1 Ir", 0.24]], "structure_Å": "O1 0.00 0.00 2.07; C2 0.92 0.95 1.99; C3 0.55 2.38 2.04; H4 1.34 3.08 2.31; C5 -0.82 2.82 2.22; O6 -1.85 2.00 2.56; Si7 -2.82 0.98 1.62; H8 -4.22 1.48 1.86; H9 -2.71 -0.38 2.23; C10 -1.01 4.13 2.99; F11 -2.22 4.68 2.78; F12 -0.89 3.91 4.32; F13 -0.07 5.07 2.67; C14 2.29 0.61 2.59; F15 2.71 -0.63 2.27; F16 2.20 0.66 3.95; F17 3.25 1.50 2.23; Ir(s) 0.37 0.17 0.07; Ir(s) -0.26 2.93 0.11; Ir(s) -2.14 1.10 -0.66"}, "doubts": ["Some of these results are doubtful; see the notes after them."], "notes_on_the_results": {"doubts": ["It has a pose 0.81 eV lower in rev-vdW-DF2 that counts as broken, though its Si–H distance is only 2.09 Å, so its energy depends on where a bond is taken to end.", "In DFT 2 of its 6 starts didn't stay whole, and the lowest of those became SiHOC(CF3)(CHC(CF3)(O))* + H*, so this minimum may be a high and short-lived one, whose energy is no guide to how strongly the face binds it."]}, "run_times": ["a search for a fragment's poses with the learned potential PET-MAD (137 atoms): 1,558 s on 16 vCPUs (AMD EPYC).", "relaxations with a learned potential, and not DFT (137 atoms): 36 s on one shared H100.", "rev-vdW-DF2 relaxation of a slab, 7 runs (120 to 137 atoms): 117 to 910 s each on 16 vCPUs (AMD EPYC, Intel Xeon).", "rev-vdW-DF2 single point on a slab, with a search for lower electronic states, 3 runs (120 to 137 atoms): 74 to 692 s each on 16 vCPUs (AMD EPYC).", "r²SCAN+rVV10 single point on a slab, with a search for lower electronic states, 2 runs (120 to 137 atoms): 294 to 470 s each on 16 vCPUs (AMD EPYC, Intel Xeon).", "optB88-vdW single point on a slab, with a search for lower electronic states, 2 runs (120 to 137 atoms): 97 to 106 s each on 16 vCPUs (AMD EPYC).", "RPBE single point on a slab, with a search for lower electronic states, 2 runs (120 to 137 atoms): 81 to 187 s each on 16 vCPUs (AMD EPYC, Intel Xeon).", "rev-vdW-DF2 force constants of an adsorbate by finite differences in the DFT code, 3 runs (137 atoms): 1,451 to 4,117 s each on 16 vCPUs (AMD EPYC, Intel Xeon)."]}